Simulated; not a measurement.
{"formula": "NaV5S8", "space_group": "Cm", "property": "orbital make-up of the electronic states", "method": {"name": "r²SCAN, with Löwdin's projections of the states", "program": "our DFT code", "known_error": "In our tests on 61 crystals, our DFT code and VASP agreed within 0.05 eV on a centre and 1 point on a share nine times in ten, but another choice of orbitals often changes a share by 10 to 60% of itself, and typically moves a centre by 0.1 eV, or by 0.3 for an early metal's d and 0.7 for a metal's p."}, "notes": ["Our DFT code projects the states on free atoms' orbitals, made orthogonal by Löwdin's method, and our own script averages over energy, so counts and shares are approximate.", "A shell's centre is the mean energy of the middle 80% of its filled states, over all its element's atoms, and its marks are the means around their 10% and 90% points. Its count includes its share of the bonds, so a formally empty shell has one too.", "Energies are from the valence-band top, and states are counted down to −17 eV. A shell may have gaps between its marks, so its centre is a mean and needn't be a level. Weight in a distant band can pull a mark far out, and the centre too.", "The shares of the highest filled and the lowest empty state are means over any states that are degenerate with them. Those within 0.3 eV can differ, since a flatter band nearby can outweigh that state.", "The rest of the states lies in shells that aren't named, such as most elements' outer s, or in no orbital, as between the atoms. Most metals' empty p shells aren't projected on, so their neighbours' counts and shares take in part of that weight.", "The remaining notes are on the crystal's structure and ground state.", "r²SCAN can choose the wrong magnetic order, or give one to a crystal that really has none."], "caution": "The crystal's structure or ground state is in some doubt; see the notes after the results.", "values": {"filled_shells": {"V 3d": {"electrons_per_atom": 3.7, "centre_eV": -2.15, "lower_mark_eV": -5.9, "upper_mark_eV": -0.3}, "S 3p": {"electrons_per_atom": 4.7, "centre_eV": -3.57, "lower_mark_eV": -5.5, "upper_mark_eV": -1.7}}, "shares_within_0.3_eV_of_the_valence_band_top_percent": {"V 3d": 79, "S 3p": 19, "the rest": 3}, "shares_within_0.3_eV_of_the_conduction_band_bottom_percent": {"V 3d": 82, "S 3p": 15, "the rest": 3}, "shares_of_the_highest_filled_state_percent": {"V 3d": 67, "S 3p": 29, "the rest": 4}, "shares_of_the_lowest_empty_state_percent": {"V 3d": 74, "S 3p": 18, "the rest": 9}, "other_spins_edge_below_the_valence_band_top_eV": 0.03, "other_spins_edge_above_the_conduction_band_bottom_eV": 0.26, "top_and_bottom_have_opposite_spins": true}, "structure": {"cell": {"a": 17.712, "b": 3.488, "c": 8.46, "beta": 106.18}, "sites": [["Na", "2a", 0, 0, 0], ["V", "2a", 0.1349, 0, 0.4676], ["V", "2a", 0.191, 0, 0.8474], ["V", "2a", 0.4748, 0, 0.5054], ["V", "2a", 0.7689, 0, 0.1481], ["V", "2a", 0.8336, 0, 0.528], ["S", "2a", 0.0576, 0, 0.6551], ["S", "2a", 0.2455, 0, 0.344], ["S", "2a", 0.3176, 0, 0.0107], ["S", "2a", 0.4026, 0, 0.7015], ["S", "2a", 0.5593, 0, 0.3074], ["S", "2a", 0.6418, 0, 0.9858], ["S", "2a", 0.7206, 0, 0.656], ["S", "2a", 0.9045, 0, 0.3372]], "relaxed_in": "r²SCAN", "starting_structure": "a calculated one from the Alexandria database"}, "ground_state": {"method": "r²SCAN", "program": "our DFT code", "energy_above_hull_meV_per_atom": 14, "magnetic_order": "ferrimagnetic"}, "notes_on_the_results": {"notes": ["The remaining notes are on the crystal's structure and ground state.", "The crystal's relaxation began in space group C2/m with 14 atoms in the primitive cell, and didn't keep that symmetry.", "Against the structure on which the magnetic orders were first compared, the lowest one's relaxation strains the crystal by up to 1.5% and shifts atoms by up to 0.32 Å.", "Without a U, the gap in r²SCAN of a compound with moments on an open d shell can be several times too narrow."]}, "run_times": {"this_property": ["Our DFT code, r²SCAN single point with density of states (14 atoms, 324 k-points, 1,792-point k-mesh for the density of states, spin-polarised): 5.5 min on 16 vCPUs (Intel Xeon)."]}}